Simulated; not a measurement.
{"formula": "Cu2ZnSnTe2Se2", "space_group": "Fmm2", "property": "Seebeck coefficient against doping and temperature", "of": {"carriers": "holes"}, "method": {"name": "Boltzmann equation at a constant relaxation time, on r²SCAN's bands with spin–orbit coupling and without rVV10", "program": "The DFT code and BoltzTraP2 26.3.1", "known_error": "In our tests on six undoped semimetals at 300 K, it had the wrong sign in four, and missed the measured coefficients by 9 to 177 μV/K. In later tests with the DFT code on ScAs and WSi₂, whose bands overlap by over 1 eV, it had the right signs, and missed their small coefficients by up to 7 μV/K. Our only test on a doped crystal whose bands overlap by over 0.1 eV in r²SCAN was Cu₃SbSe₄, which is really a semiconductor, and there it missed measured coefficients by up to 340 μV/K."}, "notes": ["BoltzTraP2 interpolated the bands from 459 k-points that symmetry leaves distinct, and misses further points near the edges by about 2 meV.", "Each mass is that of one parabolic band with as many holes and the same conductivity or Seebeck coefficient. Those are of the holes alone, and count the undoped crystal's own among them.", "The values without an axis are for grains of all orientations side by side.", "While one sign of carrier conducts, the coefficient depends on how the relaxation time changes with energy, and not on its length. The second set of values has scattering in proportion to the density of states, which in doped crystals missed measurements by more, nearly always falling short, and sometimes had the wrong sign. Among undoped semimetals it had the measured sign in CoSi, NbP, NbAs, TaAs and ScAs, but on r²SCAN's bands not in Fe₂VAl.", "Doping only moves the Fermi level in the static crystal's bands, which is crude at 10²¹ per cm³. Phonon drag and polarons are left out, and whether the crystal can be so doped or so heated isn't calculated.", "The remaining notes are on the crystal's structure and ground state.", "r²SCAN+rVV10 puts Cu's and Ag's filled d levels too high, so such a compound's gap is typically 0.6 to 1.1 eV too narrow, and can close."], "caution": "Some of these results are doubtful; see the notes after them.", "values": {"net_doping_per_cm3": [1e+18, 1e+19, 1e+20, 1e+21], "seebeck_coefficient_microvolt_per_K": {"300 K": [16, 19, 34, 51], "600 K": [13, 18, 54, 91], "900 K": [8, 13, 53, 116]}, "seebeck_coefficient_with_scattering_by_density_of_states_microvolt_per_K": {"300 K": [-50, -48, -22, -5], "600 K": [-58, -59, -53, 6], "900 K": [-51, -52, -56, -3]}, "seebeck_coefficient_by_axis_microvolt_per_K": {"a": {"300 K": [36, 39, 50, 53], "600 K": [42, 47, 80, 94], "900 K": [41, 46, 86, 119]}, "b": {"300 K": [-28, -27, -18, 62], "600 K": [-48, -46, -21, 106], "900 K": [-62, -60, -29, 129]}, "c": {"300 K": [25, 28, 40, 40], "600 K": [23, 28, 60, 74], "900 K": [22, 26, 60, 100]}}, "conductivity_over_relaxation_time_1e18_per_ohm_m_s": {"300 K": [8.1, 8.2, 9.9, 37], "600 K": [9.7, 9.8, 11, 36], "900 K": [13, 13, 13, 36]}, "conductivity_over_relaxation_time_by_axis_1e18_per_ohm_m_s": {"a": {"300 K": [12, 12, 16, 67], "600 K": [14, 14, 17, 67], "900 K": [18, 19, 21, 66]}, "b": {"300 K": [6.5, 6.4, 5.5, 15], "600 K": [7.8, 7.7, 6.8, 15], "900 K": [10, 10, 9.1, 16]}, "c": {"300 K": [6.1, 6.3, 7.9, 28], "600 K": [7.3, 7.4, 8.5, 27], "900 K": [9.2, 9.3, 9.9, 25]}}, "undoped_seebeck_coefficient_microvolt_per_K": {"300 K": 16, "600 K": 12, "900 K": 8}, "undoped_seebeck_coefficient_with_scattering_by_density_of_states_microvolt_per_K": {"300 K": -50, "600 K": -58, "900 K": -51}, "undoped_seebeck_coefficient_by_axis_microvolt_per_K": {"a": {"300 K": 36, "600 K": 41, "900 K": 40}, "b": {"300 K": -28, "600 K": -49, "900 K": -62}, "c": {"300 K": 25, "600 K": 23, "900 K": 22}}, "undoped_conductivity_over_relaxation_time_1e18_per_ohm_m_s": {"300 K": 8.1, "600 K": 9.7, "900 K": 13}, "undoped_conductivity_over_relaxation_time_by_axis_1e18_per_ohm_m_s": {"a": {"300 K": 12, "600 K": 14, "900 K": 18}, "b": {"300 K": 6.6, "600 K": 7.9, "900 K": 10}, "c": {"300 K": 6.1, "600 K": 7.3, "900 K": 9.2}}, "undoped_carriers_of_each_sign_per_cm3": {"300 K": 5.2e+19, "600 K": 7.1e+19, "900 K": 1.1e+20}, "fermi_level_below_the_valence_band_top_eV": {"300 K": [0.09, 0.1, 0.14, 0.36], "600 K": [0.07, 0.08, 0.12, 0.34], "900 K": [0.04, 0.05, 0.09, 0.31]}, "conductivity_mass_in_electron_masses": {"300 K": [0.45, 0.46, 0.54, 0.77], "600 K": [0.55, 0.56, 0.6, 0.78], "900 K": [0.65, 0.65, 0.67, 0.82]}, "seebeck_mass_in_electron_masses": {"300 K": [0.66, 0.67, 0.75, 1.7], "600 K": [0.81, 0.82, 0.91, 1.7], "900 K": [1.1, 1.1, 1.1, 1.6]}, "highest_power_factor_over_relaxation_time_1e10_W_per_m_K2_s": {"300 K": 9.5, "600 K": 30, "900 K": 48}, "doping_at_that_power_factor_per_cm3": {"300 K": 1e+21, "600 K": 1e+21, "900 K": 1e+21}, "seebeck_coefficient_at_that_power_factor_microvolt_per_K": {"300 K": 51, "600 K": 91, "900 K": 116}, "overlap_of_these_bands_eV": 0.27}, "structure": {"cell": {"a": 8.273, "b": 8.376, "c": 11.742}, "sites": [["Cu", "8b", 0.25, 0.25, 0], ["Zn", "4a", 0, 0, 0.2274], ["Sn", "4a", 0, 0, 0.7329], ["Te", "8c", 0, 0.2368, 0.3743], ["Se", "8d", 0.2429, 0, 0.1029]], "relaxed_in": "r²SCAN+rVV10", "starting_structure": "a calculated one from the Open Quantum Materials Database"}, "ground_state": {"method": "r²SCAN+rVV10", "program": "dft", "energy_above_hull_meV_per_atom": 46, "magnetic_order": "none"}, "notes_on_the_results": {"notes": ["The undoped crystal's own electrons and holes change the coefficient by 10 μV/K or more up to 10²⁰ per cm³ at 300 K, up to 10²⁰ at 600 K and up to 10²¹ at 900 K, and the second set's often at heavier doping and lower temperature too. Those values hang on the overlap, and on giving electrons and holes the same relaxation time. r²SCAN can close a real gap. HSE06 gives these bands a gap of 0.19 eV.", "The bands have an overlap of 0.27 eV, against an overlap of 0.26 eV without spin–orbit coupling. A narrow gap or an overlap can change much with the method, and these results with it.", "Within 0.3 eV of their top, the valence bands have maxima at a point near k = (0, 0.06, 0) (2 valleys, in one spin–orbit branch). Here k is in the reciprocal axes of the conventional cell. Valleys with a barrier of under 15 meV between them count as one. Where the coupling parts the spins, a valley that is named for a point may lie beside it.", "If the real crystal has a gap, even HSE06 may leave it too narrow or closed, since the structure was relaxed without one, which can move the bonds that set it.", "The undoped values hang on the overlap, and the coefficient above all on the assumption that electrons and holes have the same relaxation time. At 300, 600 and 900 K the two sets disagree even in its sign, so the bands alone don't settle it.", "The highest power factor is sought among the dopings of 10¹⁷ to 10²¹ per cm³ that give the coefficient the carriers' own sign, and leave the Fermi level within 0.5 eV of the overlap. At 300, 600 and 900 K it is still rising at one of those limits. At 300 and 600 K its coefficient is under 100 μV/K in size, so the carriers' own conduction of heat would leave a poor thermoelectric."]}, "run_times": {"this_property": ["r²SCAN single point, 2 runs (8 atoms): 11 s (4×4×4 k-mesh) and 31 s (432 k-points) on 4 vCPUs (AMD EPYC).", "r²SCAN single point with band energies, 2 runs (8 atoms, 245 k-points): 14 s (bands at 183 k-points) and 39 s (bands at 602 k-points) on 16 vCPUs (AMD EPYC).", "r²SCAN single point with band energies (8 atoms, 245 k-points, bands at 11 k-points): 22 s on 4 vCPUs (AMD EPYC).", "r²SCAN+SOC single point with band energies, 4 runs (8 atoms, 245 k-points): from 37 s (bands at 45 k-points) to 89 s (bands at 259 k-points) on 16 vCPUs (AMD EPYC), summing to 3.9 min.", "BoltzTraP2, band interpolation and Boltzmann transport (8 atoms, 10 bands, 459 irreducible k-points): 19 s on 4 vCPUs (AMD EPYC).", "BoltzTraP2, band interpolation and search for valleys (8 atoms, 10 bands, 459 irreducible k-points): 18 s on 4 vCPUs (AMD EPYC).", "Together these used 84 vCPU-minutes."]}}